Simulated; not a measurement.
{"formula": "Ca2MnO3", "space_group": "Immm", "property": "effective masses", "method": {"name": "r²SCAN+U without spin–orbit coupling or phonons, as the bare bands' conductivity masses, averaged over each edge's carriers at 300 K", "program": "The DFT code and BoltzTraP2 26.3.1"}, "notes": ["A carrier's mass is the harmonic mean over directions.", "The distance to the next band is the least at one k-point, among the states within 0.1 eV of the edge.", "The masses are averaged over magnetic domains.", "The moments are held in their order, which a real crystal may have lost at 300 K. Another order, even of nearly the same energy, can halve or double a heavy mass.", "Values are capped at 50 mₑ. A heavier mass is only rough, and the interpolation's noise can make it far too light.", "These masses can depend strongly on the U, and with the same U two codes differed by a quarter in one of our tests. Real carriers in such a crystal may hop as small polarons, which are left out.", "The remaining notes are on the crystal's structure and ground state.", "In our tests on oxides of divalent Mn or Ni, the gap in r²SCAN with a U was mostly too narrow, by up to 1.8 eV.", "r²SCAN+U can choose the wrong magnetic order, or give one to a crystal that really has none."], "caution": "Some of these results are doubtful; see the notes after them.", "structure": {"cell": {"a": 3.298, "b": 4.71, "c": 9.873}, "sites": [["Ca", "4i", 0, 0, 0.3349], ["Mn", "2a", 0, 0, 0], ["O", "2d", 0.5, 0, 0.5], ["O", "4j", 0.5, 0, 0.1582]], "relaxed_in": "r²SCAN+U (U = 1.7 eV on Mn)", "starting_structure": "a calculated one from the Alexandria database"}, "values": {"electron_mass_mₑ": 0.49, "electron_masses_by_direction_mₑ": {"along a": 0.47, "along b": 0.48, "along c": 0.52}, "electron_density_of_states_mass_mₑ": 0.51, "effective_density_of_conduction_states_at_300_K_per_cm3": 9.2e+18, "distance_to_the_next_conduction_band_of_its_spin_eV": 0.92, "hole_mass_mₑ": 6.0, "hole_masses_by_direction_mₑ": {"along a": 2.4, "along c": 13, "along b": "over 50"}, "hole_density_of_states_mass_mₑ": 16, "effective_density_of_valence_states_at_300_K_per_cm3": 1.7e+21, "distance_to_the_next_valence_band_of_its_spin_eV": 0.22}, "ground_state": {"method": "r²SCAN+U", "program": "dft", "energy_above_hull_meV_per_atom": 21, "magnetic_order": "antiferromagnetic"}, "notes_on_the_results": {"notes": ["Holes: 2.43 mₑ along a, 13.2 along c and 79 along b, with a harmonic mean of 6.00. Their density-of-states mass, with all bands and valleys, is 16.4 mₑ. At the edge's own wavevector, the next band of its spin lies 0.52 eV lower. Among the states within 0.1 eV of the edge, that vertical distance falls to about 0.22 eV.", "The magnetic cell is twice as large as the crystal's primitive cell. That folds the bands, so the next band can be the same one, brought from another wavevector."], "on_the_method": {"known_error": "We have no test on magnets or on bands as narrow as its holes', whose masses depend strongly on the functional and the U, and whose real carriers often hop as small polarons."}}, "run_times": {"this_property": ["r²SCAN+U single point with band energies, 6 runs (12 atoms, 256 k-points, spin-polarised): from 8 s (bands at 1 k-point) to 32 s (bands at 298 k-points) on 16 vCPUs (AMD EPYC), summing to 2.4 min.", "BoltzTraP2, band interpolation and Boltzmann transport (12 atoms, 8 bands, 633 irreducible k-points): 15 s on 4 vCPUs (AMD EPYC).", "Together these used 39 vCPU-minutes."]}}